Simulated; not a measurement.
{"what": "The passage of one Rh atom through monolayer 1T-TiS₂ with no defect.", "series": ["Metals through monolayer 1T-TiS₂ with no defect (the metal changes)", "Rh through openings in monolayer 1T-TiS₂ (the opening changes)", "Rh through sheets with no defect (the sheet changes)"], "method": "Plane-wave PAW DFT in our DFT code, with a smooth cutoff about 450 eV, Gaussian smearing of 0.05 eV, a dipole correction and a search for lower electronic states at each minimum and top. Structures, and every value that names no other method, are from r²SCAN+rVV10 on a shifted 2×2 k-mesh, at its own lattice constant. The values of HSE06+rVV10, rev-vdW-DF2, RPBE are single points at those structures, and not their own minima or saddles. HSE06's rVV10 has our DFT code's own fitted damping. RPBE has no dispersion. Each value under energies includes the change that r²SCAN+rVV10 gave on a shifted 4×4 k-mesh. The periodic cell is neutral, with one guest, and the sheet free-standing, with no substrate, metal film or field. Energies are static, with no zero-point or thermal terms, and with collinear spin and no spin–orbit coupling.", "search": "The learned potential PET-MAD-S 1.6 proposed the structures: it dropped the atom on up to ten spots of each face (or of one, where they're alike) and put it at 16 random places in the sheet, all within 2.3 Å of the cell's middle, and relaxed 9 ways through, of which 3 had their minima relaxed in DFT. The minima and tops given here were then relaxed in r²SCAN+rVV10, with every atom free and the cell fixed, the tops by a climbing elastic band. The atom was also dropped on any of the usual sites that those lacked in r²SCAN+rVV10 itself. The path is the lowest over all those hops, which may be joined through copies by symmetry. Hops that looked far lower than the highest weren't climbed. No path was tried on which the atom stays behind in place of one of the sheet's, so a lower route may exist.", "lab_check": "The barriers are unchecked, as we found no measured one for a metal's passage through a known opening. Against related measurements, mostly on supported sheets or bulk crystals, r²SCAN+rVV10 missed two of our marks. Taking a top under the free atom's energy plus 0.3 eV as passable, it gave 4 of 5 reported outcomes (3 of them inferred with DFT's help), but not the only one that was blocked, Au at bilayer silica. For K on graphene it gave a binding 46% (0.46 eV) stronger, and a height just over 7% lower, than those on graphite, against marks of 25% and 7%. It met our marks on 6 bond lengths in graphene's holes (1.2% off on average; 4 are EXAFS fits of N-doped carbon powders) and on adatoms' sites and magnetism (5 of 6 right, but not Co's site).", "known_errors": "The search can miss a lower path or minimum. A second one, with other random starts and twice the effort, moved 5 of 58 random cases' barriers by over 0.1 eV: one down by 0.4 eV (53%), and four up by 8 to 14%. Another learned potential led DFT to a barrier over 0.1 eV lower in 2 of 27 (by 4 to 5%), and to such a deeper minimum in 1 of 28 (by 7% of its binding). Cells about twice as large moved 10 barriers by 0.05 eV on average (1.5% of their mean, but 45% of the smallest), and their binding energies by up to 7%, though the cases that depend most on the k-mesh weren't among them. In 4 cases VASP, on the same structures, differed by up to 0.02 eV in the barrier (at most 8%) and up to 0.13 eV in the binding energy (29% of that one).", "definitions": "A minimum counts if the guest has pulled none of the sheet's atoms from its place, or else only where no other was found. A landing is the lowest such one that an atom dropped from that side relaxed into, which can lie within the sheet, or at which the proposed paths stopped at over 1.9 Å from the middle on that side, if the way from there has the same top. A barrier is the path's top over that landing, so it leaves out the energy to get away again afterwards. The binding energy is the free atom's and the empty sheet's, less that of the deepest minimum that counts, which needn't lie on the path. A height is over the sheet's middle plane, as that lies about the atom. The solid metal is fcc Rh.", "empty_sheet": {"cell": "Ti16S32", "unstrained_lattice_constant_A": 3.411, "faces_are_alike": true, "widest_straight_channel_radius_to_the_nuclei_A": 1.14, "cell_moment_muB": {"r²SCAN+rVV10": 0.0, "HSE06+rVV10": 0.0, "rev-vdW-DF2": 0.0, "RPBE": 0.0}, "work_function_of_the_upper_face_eV": 5.98}, "free_atom_moment_muB": {"r²SCAN+rVV10": 3.0, "HSE06+rVV10": 3.0, "rev-vdW-DF2": 3.0, "RPBE": 3.0}, "energies": {"barrier_from_above_eV": {"r²SCAN+rVV10": 1.69, "HSE06+rVV10": 1.64, "rev-vdW-DF2": 1.67, "RPBE": 1.68}, "binding_energy_eV": {"r²SCAN+rVV10": 4.6, "HSE06+rVV10": 4.03, "rev-vdW-DF2": 5.13, "RPBE": 4.1}, "top_over_the_free_atom_eV": {"r²SCAN+rVV10": -2.91, "HSE06+rVV10": -2.4, "rev-vdW-DF2": -3.46, "RPBE": -2.42}, "deepest_minimum_over_the_solid_metal_eV": {"r²SCAN+rVV10": 1.19}, "top_over_the_solid_metal_eV": {"r²SCAN+rVV10": 2.88}}, "agreement": {"barrier_from_above": "The 4 functionals span 0.05 eV (3% of r²SCAN+rVV10's value), and agree on the sign.", "binding_energy": "The 4 functionals span 1.10 eV (24% of r²SCAN+rVV10's value), and agree on the sign.", "top_over_the_free_atom": "The 4 functionals span 1.06 eV (36% of r²SCAN+rVV10's value), and agree on the sign."}, "rates": {"about": "log₁₀ of the passages a second of an atom at the upper landing, by Arrhenius's law with an assumed, and not calculated, attempt frequency of 10¹³ per second. It leaves out getting away on the far side, and the atom's leaving by easier ways.", "at_100_C": {"r²SCAN+rVV10": -9.8, "HSE06+rVV10": -9.1, "rev-vdW-DF2": -9.6, "RPBE": -9.7, "spread_in_decades": 0.7}, "at_400_C": {"r²SCAN+rVV10": 0.3, "HSE06+rVV10": 0.7, "rev-vdW-DF2": 0.5, "RPBE": 0.4, "spread_in_decades": 0.4}}, "landing_from_above": {"height_A": 1.98, "nearest_neighbours_A": {"S": [2.22, 2.23, 2.24], "Ti": [2.76, 2.76, 2.78]}, "guest_hirshfeld_moment_muB": 0.0, "guest_bader_charge_e": 0.12, "largest_move_of_a_sheet_atom_A": 0.22, "cell_moment_muB": {"r²SCAN+rVV10": 0.0, "HSE06+rVV10": 1.0, "rev-vdW-DF2": 0.0, "RPBE": 0.0}, "about_the_moments": "On the finer k-mesh r²SCAN+rVV10 gives the cell 0.27 μB, so these moments, and the splitting of any levels, come partly from the coarser one.", "work_function_of_the_upper_face_eV": 5.83}, "top_of_the_path": {"height_A": 0.26, "nearest_neighbours_A": {"S": [2.31, 2.36, 2.37, 2.63], "Ti": [2.38, 2.42, 2.63]}, "guest_hirshfeld_moment_muB": 0.32, "guest_bader_charge_e": 0.02, "sheet_bonds_opened": ["S–Ti from 2.45 to 4.04 Å", "S–Ti from 2.45 to 3.82 Å"], "largest_move_of_a_sheet_atom_A": 1.01, "cell_moment_muB": {"r²SCAN+rVV10": 0.99, "HSE06+rVV10": 1.0, "rev-vdW-DF2": 0.0, "RPBE": 0.0}, "work_function_of_the_upper_face_eV": 5.72, "energy_of_bending_the_sheet_alone_eV": 2.75}, "path": {"about": "From above to below, in r²SCAN+rVV10, without the finer mesh. Energies count from the landing from above, and the images' include the smearing's entropy.", "steps": [{"minimum_eV": 0.0, "height_A": 1.98, "nearest_neighbours_A": {"S": [2.22, 2.23, 2.24], "Ti": [2.76, 2.76, 2.78]}}, {"hop": "climbed", "top_eV": 0.48, "images_height_A": [1.98, 1.89, 1.69, 1.43, 1.1], "images_eV": [0.0, 0.05, 0.35, 0.75, 0.45], "images_cell_moment_muB": [0, 0, 0, 0, 0]}, {"minimum_eV": 0.45, "height_A": 1.1, "nearest_neighbours_A": {"S": [2.25, 2.25, 2.25, 2.3], "Ti": [2.63, 2.63, 2.64]}}, {"hop": "climbed", "top_eV": 1.67, "images_height_A": [1.1, 1.11, 0.85, 0.26, -0.04, -0.49, -1.1, -1.09, -1.1], "images_eV": [0.45, 0.56, 1.15, 1.7, 1.55, 1.62, 0.41, 0.63, 0.45], "images_cell_moment_muB": [0, 0, 0, 0, 0, 0, 0, 0, 0], "its_dips_relaxed": [{"minimum_eV": 1.52, "height_A": -0.08, "nearest_neighbours_A": {"S": [2.33, 2.35, 2.4, 2.44], "Ti": [2.43, 2.44, 2.71, 3.05]}}, {"minimum_eV": 0.4, "height_A": -1.1, "nearest_neighbours_A": {"S": [2.27, 2.27, 2.33, 2.51], "Ti": [2.41, 2.86, 2.88]}}]}, {"minimum_eV": 0.45, "height_A": -1.1, "nearest_neighbours_A": {"S": [2.25, 2.25, 2.25, 2.3], "Ti": [2.63, 2.63, 2.64]}}, {"hop": "a copy of another by symmetry", "top_eV": 0.48, "images_height_A": [-1.1, -1.43, -1.69, -1.89, -1.98], "images_eV": [0.45, 0.75, 0.35, 0.05, 0.0], "images_cell_moment_muB": [0, 0, 0, 0, 0]}, {"minimum_eV": 0.0, "height_A": -1.98, "nearest_neighbours_A": {"S": [2.22, 2.23, 2.24], "Ti": [2.76, 2.76, 2.78]}}]}, "structures": {"about": "Cartesian positions in Å, from r²SCAN+rVV10, of the guest and of 24 of the sheet's atoms about its way.", "cell": [[13.645, 0.0, 0.0], [-6.822, 11.817, 0.0], [0.0, 0.0, 17.0]], "empty": ["Ti -0.84 1.50 0.00", "S 0.86 0.50 1.41", "S -0.86 -0.50 -1.41", "S -0.86 3.44 1.41", "S -2.55 2.47 -1.41", "Ti 2.57 -4.41 0.00", "Ti 0.84 -1.50 0.00", "S 2.55 -2.47 1.41", "S 0.86 -3.44 -1.41", "Ti 2.54 1.45 0.00", "S 4.26 0.49 1.41", "S 2.56 -0.49 -1.41", "Ti 0.87 4.46 0.00", "S 2.56 3.45 1.41", "S 0.85 2.45 -1.41", "Ti 4.28 -1.45 0.00", "S -4.27 -2.47 1.41", "Ti -4.28 1.45 0.00", "S -2.56 0.49 1.41", "S -4.26 -0.49 -1.41", "Ti -0.87 -4.46 0.00", "Ti -2.54 -1.45 0.00", "S -0.85 -2.45 1.41", "S -2.56 -3.45 -1.41"], "landing_from_above": ["Rh -0.85 -0.49 2.07", "Ti -0.85 1.46 0.11", "S 1.01 0.59 1.51", "S -0.85 -0.49 -1.33", "S -0.86 3.48 1.43", "S -2.52 2.44 -1.39", "Ti 2.56 -4.44 -0.01", "Ti 0.86 -1.48 0.11", "S 2.58 -2.47 1.44", "S 0.86 -3.40 -1.39", "Ti 2.57 1.49 -0.07", "S 4.29 0.50 1.37", "S 2.52 -0.52 -1.39", "Ti 0.86 4.44 -0.02", "S 2.57 3.46 1.37", "S 0.81 2.44 -1.39", "Ti 4.28 -1.46 -0.01", "S -4.29 -2.47 1.43", "Ti -4.28 1.49 -0.07", "S -2.73 0.59 1.52", "S -4.23 -0.52 -1.39", "Ti -0.86 -4.45 -0.07", "Ti -2.54 -1.46 0.11", "S -0.86 -2.65 1.51", "S -2.56 -3.41 -1.39"], "top_of_the_path": ["Rh -0.36 -0.23 0.20", "Ti -0.96 2.02 0.85", "S 0.84 0.79 1.98", "S -0.89 -0.89 -1.95", "S -0.90 3.97 1.91", "S -2.42 2.51 -1.03", "Ti 2.58 -4.49 -0.18", "Ti 1.10 -1.80 -0.82", "S 2.43 -2.45 1.05", "S 0.91 -3.85 -1.83", "Ti 2.40 1.46 0.36", "S 4.29 0.37 1.45", "S 2.69 -0.31 -1.53", "Ti 0.88 4.59 0.22", "S 2.60 3.53 1.60", "S 0.62 2.31 -0.95", "Ti 4.30 -1.43 -0.11", "S -4.18 -2.46 1.25", "Ti -4.23 1.46 0.13", "S -2.58 0.38 1.49", "S -4.28 -0.37 -1.46", "Ti -0.87 -4.58 -0.22", "Ti -2.51 -1.61 -0.41", "S -0.74 -2.40 1.04", "S -2.62 -3.64 -1.64"]}, "run_times": ["relaxation with r²SCAN+rVV10 in our DFT code (3 atoms): 6 s on 8 vCPUs (AMD EPYC).", "starting structures, relaxed by the learned potential PET-MAD-S 1.6 (48 atoms): 31 s on 4 vCPUs (AMD EPYC).", "r²SCAN+rVV10 relaxations in our DFT code, with searches for lower electronic states, 15 runs (48 to 49 atoms): 81 to 359 s each on 16 vCPUs (AMD EPYC).", "a search for resting places and paths, by the learned potential PET-MAD-S 1.6 (49 atoms): 533 s on 8 vCPUs (Intel Xeon).", "r²SCAN+rVV10 climbing elastic band in our DFT code, with a search for lower electronic states at its top, 7 runs (49 atoms): 449 to 4,070 s each on 16 vCPUs (AMD EPYC).", "single points in our DFT code, with searches for lower electronic states, by r²SCAN+rVV10, rev-vdW-DF2, RPBE, 4 runs (1 to 49 atoms): 60 to 700 s each on 16 vCPUs (AMD EPYC).", "HSE06+rVV10 single point in our DFT code, started from r²SCAN+rVV10's, with searches for lower electronic states, 4 runs (1 to 49 atoms): 14 to 144 s each on one H200.", "single points in our DFT code, with searches for lower electronic states, by r²SCAN+rVV10 (48 atoms): 132 s on 16 vCPUs (AMD EPYC).", "r²SCAN+rVV10 relaxation of the solid metal in our DFT code (1 atoms): 10 s on 8 vCPUs (AMD EPYC)."]}